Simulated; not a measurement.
{"material": "amorphous SiO₂/largely crystalline HfO₂ with an oxide layer of 75% Ba and 25% Ta", "family": "dipole layers between amorphous silica and largely crystalline hafnia", "design": {"dopant": "Ta", "codopant": "Ba", "share": 75}, "added_cations_1e14_per_cm2": {"Ba": 5.44, "Ta": 1.81}, "method": "Learned potentials made this structure. NEP89 quenched the two films, and PET-MAD relaxed them, and then, with every mass set to 25 u, melted the middle of the stack at 5000 K, held it at 3200 K for 4.5 ps, cooled it to 1400 K in 9 ps and then to 100 K, and relaxed it. r²SCAN at 500 eV (PAW, Γ point, dipole correction) then relaxed it for up to 12 steps, towards 0.12 eV/Å. Atoms tagged 0 stayed where the potentials put them, and those tagged 2 moved as one body. The undoped stacks' and crystalline oxides' values were calculated beforehand in the DFT code, with the same PAW files. A threshold shift is the vacuum step of a blank, which is the same stack with a layer of HfO₂, less this stack's.", "check_against_measurements": "This method missed its check: for six elements, differences between mean shifts were 0.32 V off, where 0.25 was allowed and predicting no change gives 0.44. That supports a large change's direction, and not its size. The other quantities are unchecked. No measured shift was compared for Ba.", "limits": "There is no silicon channel, gate metal or fixed charge, and the layer was put at the interface by hand. The potentials have no explicit long-range electrostatics. PET-MAD's energies favour large dipoles more than r²SCAN's do, so it probably exaggerates differences between layers. The slab's free faces can set its gap. The melt's height is fixed by an assumed volume for each oxide, which the added thickness mostly repeats.", "note": "This is one small glass. Its step scatters from glass to glass by 0.6 to 1.2 V, depending on the layer, so only the mean of many is a prediction. A state's shares are as the DFT code divides it among the atoms, and another division would give other shares.", "zero_of_the_shifts": "The blank only adds HfO₂ to HfO₂, which should shift nothing, yet its vacuum step lies 0.26 ± 0.05 V from that of the stack with no layer, for an unknown cause. So the zero of these shifts is unsure by about that much, and those from the blank were mostly more negative than the measured ones.", "threshold_shift_of_all_cells_V": {"mean": -1.09, "standard_error": 0.079, "cells": 127, "mean_from_the_stack_with_no_layer": -0.825}, "r2SCAN": {"vacuum_step_hafnia_less_silica_eV": -2.111, "slab_gap_eV": 2.389, "highest_filled_state_shares": {"O": 0.94, "Si": 0.04, "Hf": 0.0, "Ba": 0.02, "Ta": 0.0}, "lowest_empty_state_shares": {"O": 0.41, "Si": 0.0, "Hf": 0.59, "Ba": 0.0, "Ta": 0.01}, "threshold_shift_V": 0.965, "largest_force_left_eV_per_angstrom": 0.095, "dopants": {"Ba": {"effective_coordination_number": 5.0, "oxygen_bond_angstrom": 2.666, "share_of_its_oxygens_on_Si": 0.73, "share_of_its_oxygens_on_Hf": 0.23}, "Ta": {"effective_coordination_number": 4.87, "oxygen_bond_angstrom": 1.922, "share_of_its_oxygens_on_Si": 0.33, "share_of_its_oxygens_on_Hf": 0.44}}, "Si_O_Si_bridges": 40, "oxygens_on_one_Si": 16, "O_O_bonds": 0}, "structure_from_the_learned_potentials": {"cell_angstrom": [10.5, 10.5, 30.0], "elements": "O O O O O O O O O Si O O Si Si O Si Si Si O O O O O O O Si O O O O O Si O O O O O O O O O O Si Si Si O Si O O O Si O O O Si Si O O Si Si Si O Si O Si Si O O Si O Si Si O Hf O O Hf Hf Hf O O Hf Hf O O O O Hf O O O O Hf Hf Hf Hf Hf O O O O Hf Hf O O O Hf O Hf O O O Hf Hf O O Hf O O Hf O Hf O O O Hf Hf O O O O O O Hf O O O O O O O O O O Ba O O O Ba Ba Ba O Ta O Ba O Ta Ba O O O O O", "tags": "0110111011010100010100100010011100100001110011011111110100010000010011112111221212211112112211111122211222221222112122222212122111112212221211111111111111111111111", "positions_angstrom": [[2.528, 2.356, 7.922], [1.41, 9.809, 9.392], [6.259, 3.392, 13.378], [9.384, 2.866, 5.649], [1.338, 2.367, 10.276], [0.008, 6.177, 11.953], [0.122, 10.183, 17.174], [5.701, 1.542, 8.307], [3.893, 2.368, 12.478], [2.4, 8.561, 9.687], [9.777, 0.232, 5.918], [3.912, 9.058, 9.578], [1.121, 2.605, 8.696], [7.488, 4.374, 13.785], [4.651, 5.591, 5.379], [5.046, 5.304, 8.533], [5.757, 1.38, 6.694], [10.321, 9.752, 9.747], [10.267, 6.33, 7.734], [4.008, 8.248, 14.684], [6.161, 8.542, 8.036], [0.676, 4.146, 8.539], [5.012, 0.596, 10.923], [8.3, 8.687, 6.367], [2.06, 7.514, 8.52], [2.782, 2.344, 6.303], [4.364, 10.482, 13.416], [6.246, 7.569, 5.594], [6.214, 5.723, 7.501], [2.004, 7.834, 11.14], [0.489, 2.028, 12.833], [0.478, 7.78, 11.821], [2.756, 3.814, 5.615], [6.211, 10.37, 6.22], [3.812, 4.458, 14.284], [10.495, 1.789, 7.854], [9.468, 9.701, 8.373], [2.093, 6.323, 6.21], [4.251, 1.66, 6.081], [2.297, 0.409, 11.82], [8.539, 4.458, 12.467], [6.276, 8.374, 10.617], [6.706, 8.83, 6.54], [8.045, 3.649, 6.235], [0.928, 1.335, 11.491], [10.157, 0.504, 10.783], [3.29, 5.213, 6.198], [5.308, 6.39, 12.17], [0.318, 8.412, 13.272], [4.678, 6.716, 9.293], [5.153, 9.213, 14.143], [5.359, 4.28, 9.697], [6.37, 8.565, 13.239], [7.983, 6.936, 11.874], [1.117, 7.121, 7.248], [6.445, 0.633, 16.222], [1.428, 1.684, 5.654], [7.371, 4.934, 5.407], [9.78, 4.975, 8.5], [8.975, 5.714, 11.514], [6.162, 5.963, 5.896], [6.855, 2.518, 6.259], [9.676, 9.382, 6.802], [8.59, 4.231, 7.675], [10.389, 1.69, 6.222], [5.296, 8.223, 9.353], [3.717, 4.89, 7.728], [0.492, 8.458, 6.557], [6.409, 7.482, 11.974], [9.108, 5.235, 9.97], [3.922, 0.768, 11.993], [8.484, 4.484, 16.407], [3.548, 9.123, 24.621], [5.503, 1.985, 20.546], [8.826, 3.3, 17.525], [5.174, 5.665, 18.853], [1.799, 2.722, 24.191], [1.8, 7.971, 24.188], [3.556, 4.195, 19.151], [7.051, 6.682, 24.557], [4.607, 0.224, 20.198], [3.548, 5.307, 23.09], [5.3, 7.97, 24.189], [8.05, 0.75, 15.895], [8.568, 5.781, 18.951], [6.3, 0.35, 17.817], [6.863, 5.577, 20.894], [0.053, 0.058, 23.09], [6.006, 9.769, 15.426], [2.146, 5.557, 18.804], [0.047, 3.873, 24.614], [5.298, 9.438, 22.801], [1.711, 1.758, 20.505], [6.975, 4.576, 19.017], [5.231, 6.978, 20.406], [10.453, 9.746, 19.119], [9.508, 1.446, 16.988], [6.958, 8.092, 20.725], [0.05, 6.683, 24.557], [3.551, 1.433, 24.563], [1.8, 4.186, 22.799], [6.963, 9.614, 19.342], [3.709, 9.659, 18.892], [8.802, 9.441, 22.797], [1.802, 1.46, 22.609], [8.803, 6.712, 22.603], [8.799, 2.72, 24.184], [0.05, 9.125, 24.615], [8.966, 1.89, 20.613], [7.047, 3.871, 24.61], [5.296, 1.458, 22.603], [7.051, 1.431, 24.554], [8.87, 6.97, 20.389], [1.752, 6.58, 20.407], [5.299, 6.709, 22.605], [3.554, 3.729, 17.005], [5.298, 2.721, 24.184], [8.799, 4.19, 22.796], [8.805, 1.462, 22.601], [0.049, 5.306, 23.089], [1.802, 6.708, 22.606], [7.05, 0.055, 23.088], [10.424, 0.299, 20.972], [3.55, 3.874, 24.616], [0.309, 7.953, 19.926], [7.049, 5.307, 23.089], [3.55, 0.056, 23.094], [10.496, 5.708, 21.036], [8.657, 8.691, 18.935], [9.586, 5.583, 16.005], [5.351, 3.12, 18.934], [3.551, 2.725, 20.78], [1.802, 9.435, 22.797], [8.801, 7.973, 24.185], [7.126, 0.469, 20.886], [3.549, 6.682, 24.561], [0.05, 1.432, 24.56], [5.297, 4.188, 22.794], [3.602, 5.506, 20.964], [7.05, 9.123, 24.614], [7.357, 3.022, 20.389], [2.128, 2.602, 18.715], [7.09, 5.81, 14.346], [1.903, 10.448, 19.514], [0.627, 4.001, 14.286], [9.019, 0.852, 18.868], [3.272, 0.353, 17.239], [8.374, 3.603, 14.961], [8.65, 7.735, 14.964], [1.918, 9.918, 14.612], [3.6, 5.003, 11.373], [0.759, 2.25, 16.313], [4.557, 2.808, 14.216], [10.044, 8.407, 10.623], [4.878, 6.122, 16.008], [0.128, 2.892, 20.548], [2.605, 2.114, 16.876], [6.78, 2.198, 10.236], [5.598, 1.892, 15.634], [5.381, 8.442, 18.725], [3.297, 8.031, 20.116], [2.944, 1.945, 14.964], [7.02, 4.954, 16.957]]}, "structure_after_r2SCAN": {"cell_angstrom": [10.5, 10.5, 30.0], "elements": "O O O O O O O O O Si O O Si Si O Si Si Si O O O O O O O Si O O O O O Si O O O O O O O O O O Si Si Si O Si O O O Si O O O Si Si O O Si Si Si O Si O Si Si O O Si O Si Si O Hf O O Hf Hf Hf O O Hf Hf O O O O Hf O O O O Hf Hf Hf Hf Hf O O O O Hf Hf O O O Hf O Hf O O O Hf Hf O O Hf O O Hf O Hf O O O Hf Hf O O O O O O Hf O O O O O O O O O O Ba O O O Ba Ba Ba O Ta O Ba O Ta Ba O O O O O", "tags": "0110111011010100010100100010011100100001110011011111110100010000010011112111221212211112112211111122211222221222112122222212122111112212221211111111111111111111111", "positions_angstrom": [[2.528, 2.356, 7.922], [1.418, 9.832, 9.35], [6.388, 3.397, 13.26], [9.384, 2.866, 5.649], [1.335, 2.394, 10.282], [0.036, 6.258, 11.956], [0.151, 10.546, 17.133], [5.701, 1.542, 8.307], [3.948, 2.433, 12.273], [2.412, 8.591, 9.651], [9.777, 0.232, 5.918], [3.92, 9.079, 9.531], [1.121, 2.605, 8.696], [7.555, 4.414, 13.739], [4.651, 5.591, 5.379], [5.046, 5.304, 8.533], [5.757, 1.38, 6.694], [10.338, 9.774, 9.731], [10.267, 6.33, 7.734], [3.996, 8.479, 14.689], [6.161, 8.542, 8.036], [0.676, 4.146, 8.539], [5.131, 0.494, 10.927], [8.3, 8.687, 6.367], [2.06, 7.514, 8.52], [2.782, 2.344, 6.303], [4.424, 10.703, 13.428], [6.246, 7.569, 5.594], [6.214, 5.723, 7.501], [2.041, 7.878, 11.119], [0.59, 1.957, 12.865], [0.528, 7.851, 11.809], [2.756, 3.814, 5.615], [6.211, 10.37, 6.22], [3.951, 4.536, 14.066], [10.495, 1.789, 7.854], [9.468, 9.701, 8.373], [2.093, 6.323, 6.21], [4.251, 1.66, 6.081], [2.372, 0.414, 11.738], [8.66, 4.514, 12.471], [6.285, 8.38, 10.596], [6.706, 8.83, 6.54], [8.045, 3.649, 6.235], [0.98, 1.326, 11.476], [10.197, 0.512, 10.783], [3.29, 5.213, 6.198], [5.27, 6.466, 12.184], [0.38, 8.518, 13.242], [4.676, 6.721, 9.289], [5.173, 9.388, 14.127], [5.365, 4.296, 9.707], [6.342, 8.646, 13.215], [7.98, 6.976, 11.876], [1.117, 7.121, 7.248], [6.503, 0.839, 16.115], [1.428, 1.684, 5.654], [7.371, 4.934, 5.407], [9.78, 4.975, 8.5], [9.009, 5.785, 11.503], [6.162, 5.963, 5.896], [6.855, 2.518, 6.259], [9.676, 9.382, 6.802], [8.59, 4.231, 7.675], [10.389, 1.69, 6.222], [5.295, 8.229, 9.341], [3.717, 4.89, 7.728], [0.492, 8.458, 6.557], [6.393, 7.529, 11.97], [9.13, 5.273, 9.972], [3.986, 0.806, 11.903], [8.545, 4.731, 16.352], [3.504, 9.571, 24.544], [5.463, 2.413, 20.471], [8.904, 3.615, 17.518], [5.142, 6.058, 18.741], [1.755, 3.17, 24.113], [1.756, 8.419, 24.111], [3.512, 4.592, 19.034], [7.007, 7.13, 24.48], [4.642, 0.642, 20.051], [3.504, 5.755, 23.013], [5.255, 8.418, 24.112], [8.099, 0.984, 15.784], [8.505, 6.227, 18.866], [6.348, 0.646, 17.71], [6.805, 5.985, 20.817], [0.009, 0.505, 23.012], [6.098, 9.938, 15.358], [2.093, 5.942, 18.715], [0.003, 4.321, 24.537], [5.254, 9.885, 22.724], [1.669, 2.18, 20.424], [6.934, 4.986, 18.946], [5.184, 7.372, 20.313], [10.442, 10.149, 19.078], [9.507, 1.767, 16.885], [6.903, 8.498, 20.697], [0.006, 7.131, 24.48], [3.506, 1.881, 24.486], [1.756, 4.634, 22.722], [6.917, 10.008, 19.326], [3.672, 10.035, 18.825], [8.758, 9.889, 22.72], [1.757, 1.908, 22.532], [8.758, 7.16, 22.525], [8.755, 3.168, 24.106], [0.006, 9.572, 24.537], [8.931, 2.309, 20.511], [7.002, 4.319, 24.533], [5.252, 1.906, 22.526], [7.006, 1.879, 24.476], [8.837, 7.394, 20.314], [1.715, 6.972, 20.324], [5.255, 7.157, 22.528], [3.515, 4.1, 16.891], [5.254, 3.169, 24.107], [8.755, 4.638, 22.718], [8.761, 1.909, 22.524], [0.005, 5.754, 23.011], [1.758, 7.156, 22.528], [7.006, 0.503, 23.011], [10.389, 0.735, 20.906], [3.505, 4.322, 24.539], [0.3, 8.349, 19.846], [7.004, 5.754, 23.011], [3.505, 0.504, 23.017], [10.449, 6.127, 20.961], [8.636, 9.11, 18.96], [9.635, 5.799, 15.855], [5.314, 3.515, 18.84], [3.508, 3.146, 20.692], [1.758, 9.883, 22.72], [8.757, 8.421, 24.108], [7.102, 0.91, 20.823], [3.505, 7.13, 24.483], [0.006, 1.88, 24.483], [5.253, 4.636, 22.717], [3.566, 5.913, 20.878], [7.006, 9.57, 24.536], [7.321, 3.448, 20.314], [2.113, 2.955, 18.61], [7.124, 5.856, 14.247], [1.898, 10.844, 19.506], [0.619, 4.145, 14.11], [9.023, 1.241, 18.784], [3.238, 0.691, 17.17], [8.435, 3.725, 14.975], [8.662, 7.892, 14.78], [1.881, 10.202, 14.578], [3.56, 5.096, 11.31], [0.764, 2.567, 16.198], [4.617, 2.861, 14.02], [10.069, 8.434, 10.614], [4.926, 6.238, 15.758], [0.092, 3.314, 20.456], [2.596, 2.462, 16.775], [6.775, 2.216, 10.219], [5.619, 2.064, 15.522], [5.344, 8.828, 18.703], [3.246, 8.424, 20.056], [2.966, 2.201, 14.878], [7.083, 5.232, 16.878]]}, "run_times": ["melt and quench of 2 cells with the learned potential PET-MAD, 64 runs (163 atoms): 2,052 to 5,131 s each on 4 vCPUs (AMD EPYC, Intel Xeon).", "r²SCAN relaxation, 128 runs (163 atoms): 124 to 1,197 s each on 16 vCPUs (AMD EPYC, Intel Xeon).", "HSE06 single point, 4 runs (163 atoms): 412 to 1,347 s each on 16 vCPUs (AMD EPYC, Intel Xeon)."]}